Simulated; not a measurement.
{"formula": "Mn2Pd4Au3", "space_group": "C2/m", "property": "relaxed structure and formation energy", "method": {"name": "r²SCAN", "program": "dft", "known_error": "On magnetic metals in our tests, it missed measured formation enthalpies by 0.08 eV per atom and volumes by 2% on average. Its competing phases and elements may have used any of our builds. Put on one zero, their energies agreed within 0.13 meV per atom in nine of ten, but about one magnetic run in fifty ended in another state."}, "notes": ["A learned potential took the relaxation's first steps, and DFT finished it. No distortion of lower symmetry was looked for, except any that an order of spins or orbitals brings, so the crystal may be unstable against one.", "The values with spin–orbit coupling rest on a further run, with no atom moved and the spins started along c. All the others leave it out.", "The hull is built from a list of measured and predicted phases of these elements, in the same method. Most of those were relaxed by a learned potential and then loosely by DFT, which in a few left the potential's cell as it was.", "In our tests the cohesive energies of 22 transition metals missed by 0.4 eV per atom on average, and a compound carries its elements' errors in proportion.", "The states at the Fermi level are averaged over about 0.1 eV.", "A label such as Pd1 counts that element's sites, in the structure's order.", "The formation energy is relative to antiferromagnetic δ-Mn (lower in r²SCAN than its usual form), fcc Pd (ferromagnetic in r²SCAN, unlike the real metal; the moments lower that metal by about 10 meV per Pd atom) and fcc Au.", "Our list of phases has no other structure of this formula, so none was compared.", "r²SCAN can give a metal moments that are too large, or that the real one lacks, and can choose the wrong order."], "structure": {"cell": {"a": 8.843, "b": 4.006, "c": 8.402, "beta": 107.69}, "sites": [["Mn", "4i", 0.3327, 0, 0.7835], ["Pd", "4i", -0.0004, 0, 0.67], ["Pd", "4i", 0.3335, 0, 0.1106], ["Au", "2a", 0, 0, 0], ["Au", "4i", 0.3335, 0, 0.4433]], "relaxed_in": "r²SCAN", "before_relaxation": {"source": "a calculated one from the Alexandria database", "space_group": "C2/m", "cell": {"a": 8.884, "b": 4.056, "c": 8.432, "beta": 107.55}, "sites": [["Mn", "4i", 0.3322, 0, 0.783], ["Pd", "4i", 0.0004, 0, 0.6701], ["Pd", "4i", 0.3341, 0, 0.1093], ["Au", "2a", 0, 0, 0], ["Au", "4i", 0.333, 0, 0.4428]]}}, "values": {"formation_energy_eV_per_atom": -0.355, "energy_above_hull_meV_per_atom": 17, "cohesive_energy_eV_per_atom": 4.04, "band_gap_eV": 0.0, "states_at_fermi_level_per_eV_per_atom": 0.26, "unenhanced_sommerfeld_coefficient_mJ_per_K2_per_mol_of_atoms": 0.61, "density_g_per_cm3": 13.19, "volume_Å3_per_atom": 15.75, "magnetic_order": "antiferromagnetic", "kind_of_order_is_decided_in_this_method": true, "net_moment_μB_per_formula_unit": 0.0, "formation_energy_with_spin_orbit_eV_per_atom": -0.36, "band_gap_with_spin_orbit_eV": 0.0, "states_at_fermi_level_with_spin_orbit_per_eV_per_atom": 0.27, "dimensions_of_bonding": 3, "is_polar": false, "nearest_neighbours_Å": {"Mn–Pd": 2.75, "Pd–Au": 2.77}, "neighbours": {"Mn": "7 Pd at 2.75 to 2.82 Å and 5 Au (2 at 2.81, 2 at 2.85 and 1 at 2.86 Å) [cuboctahedron]", "Pd1": "6 Au at 2.77 to 2.85 Å, 3 Mn (1 at 2.81 and 2 at 2.82 Å) and 3 Pd (2 at 2.82 and 1 at 2.86 Å) [cuboctahedron]", "Pd2": "4 Mn (1 at 2.75, 2 at 2.78 and 1 at 2.81 Å), 4 Au (1 at 2.80 and 3 at 2.81 Å) and 4 Pd at 2.82 Å [cuboctahedron]", "Au1": "8 Pd (2 at 2.77 and 6 at 2.81 Å) and 4 Mn at 2.81 Å [cuboctahedron]", "Au2": "6 Pd at 2.80 to 2.85 Å, 3 Au (1 at 2.81 and 2 at 2.82 Å) and 3 Mn (2 at 2.85 and 1 at 2.86 Å) [cuboctahedron]"}, "shortest_distances_of_other_pairs_Å": {"Mn–Mn": 3.93}, "lowest_mixture_of_other_formulas": [{"formula": "Mn2Pd3Au3", "space_group": "Cmmm", "share_of_atoms": 0.444, "formation_energy_eV_per_atom": -0.396, "structure_is_from": "our own calculations"}, {"formula": "MnPd3Au2", "space_group": "Cmmm", "share_of_atoms": 0.333, "formation_energy_eV_per_atom": -0.315, "structure_is_by_analogy": true}, {"formula": "MnPd2Au", "space_group": "P4/mmm", "share_of_atoms": 0.222, "formation_energy_eV_per_atom": -0.409, "structure_is_from": "Alexandria"}], "energy_above_that_mixture_meV_per_atom": 17}, "notes_on_the_results": {"notes": ["Its electrons could fill whole bands, but these overlap the next by at least 0.89 eV."]}, "run_times": {"relaxation_and_ground_state": ["The learned potential PET-OMat, first guess at the structure, which DFT may not use (9 atoms): 9 s on 4 vCPUs (AMD EPYC).", "r²SCAN single point (9 atoms, 72 k-points, spin-polarised): 14 s on 4 vCPUs (AMD EPYC).", "r²SCAN single point, 15 runs (spin-polarised): from 13 s (9 atoms, 320 k-points, light settings) to 46 s (18 atoms, 192 k-points, light settings) on 16 vCPUs (AMD EPYC), summing to 6.4 min.", "r²SCAN relaxation, 3 runs (spin-polarised): from 23 s (9 atoms, 288 k-points, 5 steps) to 50 s (18 atoms, 300 k-points, 5 steps) on 16 vCPUs (AMD EPYC), summing to 1.7 min.", "r²SCAN single point with band energies (18 atoms, 300 k-points, bands at 227 k-points, spin-polarised): 75 s on 16 vCPUs (AMD EPYC).", "r²SCAN single point with density of states (18 atoms, 72 k-points, 576-point k-mesh for the density of states, spin-polarised): 39 s on 16 vCPUs (AMD EPYC).", "r²SCAN+SOC single point with density of states (18 atoms, 72 k-points, 576-point k-mesh for the density of states): 2.6 min on 16 vCPUs (AMD EPYC).", "Together these used 3.4 vCPU-hours."]}}